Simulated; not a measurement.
{"material": "ZnO with Ca on 25% of the cation sites, as a (0001) film at -3% biaxial strain", "wanted": "its permittivity, stiffness and piezoelectric constants", "series": ["ZnO with 12 X on cation sites, in a cell of 48 formula units, as a film at -3% strain: the element X changes", "ZnO with n Ca on cation sites, in a cell of 48 formula units, as a film at -3% strain: the number n changes", "ZnO with 12 Ca on cation sites, in a cell of 48 formula units, as a film: the strain changes"], "method": "Plane-wave PAW DFT in our DFT code, at 0 K, in a neutral periodic cell of 48 formula units, Zn36Ca12O48, with a smooth cutoff centred at 570 eV (510 in HSE06). Structures were searched with the learned potential PET-MAD, and relaxed on the forces of r²SCAN+rVV10. The cations are in one fixed quasi-random arrangement. The film is a bulk cell with no surfaces, whose plane is held at this strain from the same composition's stress-free wurtzite phase (positive is tensile). Its height is free. Values in r²SCAN, PBEsol and LDA are each relaxed again in that functional, on its own lattice. Gaps are between the last filled and the first empty level on four k-points that include Γ, after a search for lower electronic states, and HSE06's are on the r²SCAN+rVV10 structures. Optical permittivities and Born charges are by perturbation theory, on k-points that our DFT code refines. The ions' harmonic response, the stiffness and the Berry phases are by finite differences on a shifted 2×2×2 k-mesh.", "definitions": "Permittivities are relative and at fixed strain, stiffnesses are at fixed field, and piezoelectric constants are the proper ones. All are those of one domain, with no part from moving walls, hopping defects or a change of phase. Axis 3 is c, from a cation to the anion that it bonds along c, and the tensors are averaged about it. d33f = e33/C33 and e31f = e31 − e33·C13/C33 are a clamped film's, kt² = e33²/(e33² + ε₀·ε33·C33), and the sound speed is the longitudinal one at open circuit. Stiffnesses are the slopes of the stress in the strained state, and C13 is that of σ3. The effective polar frequency is that at which one vibration with all the Born charges' strength would give the ions' part of the permittivity. The shifts are means along axis 3, for a field or a strain along it, and linearity is tested only there. Coordinations are Hoppe's effective ones.", "known_errors": ["Mean errors of r²SCAN+rVV10 against measurements at room temperature, with marks that were set beforehand: undoped wurtzites' stiffness, 5% on 15 values (mark 10%); undoped wurtzites' piezoelectric constants, 17% on 6 values (mark 20%); undoped wurtzites' static permittivity, 8% on 5 values (mark 15%); d33 in wurtzite alloys other than AlScN, 57% on 4 values (mark 30%), which misses; their gain in d33, 37% on 6 changes with doping (mark 50%); wurtzites' optical permittivity, 12% on 11 values (mark 10%) and 37% on 5 changes with doping (mark 50%), which misses.", "For ZnO and its alloys alone, the sizes were off by these amounts: static permittivity +12 to +18% (2 values); constants e +9 to +43% (3 values); constants d +71 to +122% (2 values); stiffness −19 to +14% (5 values); optical permittivity +13 to +20% (7 values).", "Most alloys' measured values are films' or resonators', and laboratories differ by up to about half, so that error may not all be the method's. Strained films, GaN's piezoelectric constants and hosts other than AlN, GaN and ZnO weren't checked against measurements.", "Against denser k-meshes, in three alloys, the semilocal permittivities, stiffnesses and e33 moved by 0.2% at most, and the shears' e by under 2%.", "In 8 polar cells VASP, along our DFT code's patterns of shifts, differed on average by 12.6% in the ions' part of ε33, 1.2% in e33 and 0.3% in C33.", "In 12 nitride alloys, the standard deviation between two or three quasi-random arrangements was 0 to 8% in e33, 1 to 12% in d33f and 0 to 5% in ε33."], "doubts": ["Some of these results are doubtful; see the notes after them."], "phases": {"wurtzite": {"static_permittivity_33": {"r²SCAN+rVV10": 9.12, "r²SCAN": 9.17, "PBEsol": 9.79, "LDA": 9.34}, "static_permittivity_11": {"r²SCAN+rVV10": 8.22, "r²SCAN": 8.21, "PBEsol": 8.84, "LDA": 8.48}, "optical_permittivity_33": {"r²SCAN+rVV10": 4.02, "r²SCAN": 3.98, "PBEsol": 4.49, "LDA": 4.42}, "optical_permittivity_11": {"r²SCAN+rVV10": 3.91, "r²SCAN": 3.87, "PBEsol": 4.35, "LDA": 4.29}, "e33_C_per_m2": {"r²SCAN+rVV10": 1.26, "r²SCAN": 1.17, "PBEsol": 1.09, "LDA": 1.2}, "e31_C_per_m2": {"r²SCAN+rVV10": -0.72, "r²SCAN": -0.71, "PBEsol": -0.71, "LDA": -0.72}, "e15_C_per_m2": {"r²SCAN+rVV10": -0.66, "r²SCAN": -0.62, "PBEsol": -0.6, "LDA": -0.64}, "d33f_pm_per_V": {"r²SCAN+rVV10": 6.86, "r²SCAN": 6.22, "PBEsol": 5.78, "LDA": 6.0}, "e31f_C_per_m2": {"r²SCAN+rVV10": -1.44, "r²SCAN": -1.36, "PBEsol": -1.3, "LDA": -1.38}, "thickness_coupling_kt2_percent": {"r²SCAN+rVV10": 9.7, "r²SCAN": 8.2, "PBEsol": 6.7, "LDA": 8.0}, "C33_GPa": {"r²SCAN+rVV10": 184, "r²SCAN": 188, "PBEsol": 188, "LDA": 200}, "C11_GPa": {"r²SCAN+rVV10": 165, "r²SCAN": 168, "PBEsol": 165, "LDA": 175}, "C12_GPa": {"r²SCAN+rVV10": 114, "r²SCAN": 114, "PBEsol": 111, "LDA": 121}, "C13_GPa": {"r²SCAN+rVV10": 105, "r²SCAN": 104, "PBEsol": 102, "LDA": 111}, "C44_GPa": {"r²SCAN+rVV10": 20, "r²SCAN": 23, "PBEsol": 22, "LDA": 22}, "sound_speed_along_c_km_per_s": {"r²SCAN+rVV10": 6.4, "r²SCAN": 6.44, "PBEsol": 6.37, "LDA": 6.5}, "gap_eV": {"r²SCAN+rVV10": 1.86, "r²SCAN": 1.9, "PBEsol": 1.4, "LDA": 1.48, "HSE06": 3.15}, "lattice_constants_A": {"r²SCAN+rVV10": [3.269, 5.419], "r²SCAN": [3.277, 5.439], "PBEsol": [3.264, 5.444], "LDA": [3.224, 5.375]}, "what_explains_them_in_r²SCAN+rVV10": {"c_over_a": 1.658, "mean_u": 0.3739, "least_and_most_buckling_of_a_column_A": [0.43, 0.78], "volume_per_cation_site_A3": 25.08, "density_g_per_cm3": 4.969, "by_element": {"Zn": {"coordination": 4.0, "bond_A": 1.963, "bader_charge_e": 1.27, "born_charge_11_33_e": [2.0, 2.09], "shift_against_O_pm_per_MV_per_cm": 0.28, "shift_against_O_pm_per_percent_of_strain": 0.77}, "Ca": {"coordination": 4.0, "bond_A": 2.202, "bader_charge_e": 1.53, "born_charge_11_33_e": [2.28, 2.33], "shift_against_O_pm_per_MV_per_cm": 0.45, "shift_against_O_pm_per_percent_of_strain": 3.03}, "O": {"coordination": 3.7, "bond_A": 1.996, "bader_charge_e": -1.33, "born_charge_11_33_e": [-2.07, -2.15]}}, "mean_stress_in_the_plane_GPa": -4.2, "effective_polar_frequency_11_33_per_cm": [398, 379], "ions'_part_of_the_permittivity_33": {"linear": 5.1, "between fields of ±1 MV/cm": 5.1}, "with_the_ions_clamped": {"e33_C_per_m2": -0.63, "C33_GPa": 287}, "ions'_part_of_e33_C_per_m2": {"linear": 1.89, "between strains of ±0.5%": 1.89}}}}, "changes": {"from": "ZnO with Ca on 25% of the cation sites, as a (0001) film at 0% biaxial strain", "the wurtzite phase's static permittivity along c": {"r²SCAN+rVV10": -1.22, "r²SCAN": -1.25, "PBEsol": -1.23, "LDA": -1.15, "methods_agree_on_the_sign": "yes"}, "the wurtzite phase's e33, in C/m²": {"r²SCAN+rVV10": -0.56, "r²SCAN": -0.59, "PBEsol": -0.62, "LDA": -0.64, "methods_agree_on_the_sign": "yes"}, "the wurtzite phase's d33 with its plane clamped, in pm/V": {"r²SCAN+rVV10": -6.54, "r²SCAN": -6.66, "PBEsol": -7.01, "LDA": -6.85, "methods_agree_on_the_sign": "yes"}, "the wurtzite phase's thickness coupling kt², in %": {"r²SCAN+rVV10": -11.4, "r²SCAN": -11.5, "PBEsol": -11.6, "LDA": -12.2, "methods_agree_on_the_sign": "yes"}, "the wurtzite phase's C33, in GPa": {"r²SCAN+rVV10": 48, "r²SCAN": 52, "PBEsol": 54, "LDA": 57, "methods_agree_on_the_sign": "yes"}}, "r²SCAN+rVV10_structure_of_the_wurtzite_phase": {"cell_A": [[9.808, 0.0, 0.0], [0.0, 11.325, 0.0], [0.0, 0.0, 10.838]], "fractional_positions": {"Zn": "0.0064 0.0081 0.9901; 0.1664 0.2506 0.0035; 0.9978 0.1637 0.2483; 0.1633 0.4143 0.2410; 0.9885 0.0031 0.5009; 0.1460 0.2549 0.4991; 0.9921 0.1703 0.7491; 0.1607 0.4138 0.7533; 0.9986 0.4935 0.9917; 0.0027 0.6737 0.2538; 0.1535 0.9266 0.2632; 0.9898 0.4984 0.5040; 0.1559 0.7506 0.4996; 0.9868 0.6603 0.7361; 0.1579 0.9169 0.7385; 0.3268 0.1835 0.2658; 0.5118 0.4126 0.2640; 0.5096 0.2473 0.4974; 0.3298 0.4957 0.0094; 0.4958 0.7499 0.9905; 0.5117 0.9271 0.2619; 0.5049 0.7458 0.5057; 0.5054 0.9122 0.7392; 0.8374 0.2457 0.9945; 0.6767 0.1601 0.2649; 0.6789 0.9936 0.5047; 0.8323 0.2487 0.5069; 0.6727 0.1592 0.7439; 0.8412 0.4153 0.7548; 0.6670 0.5057 0.9965; 0.8303 0.7422 0.9892; 0.8458 0.9207 0.2470; 0.6783 0.5035 0.5093; 0.8331 0.7511 0.4983; 0.6772 0.6720 0.7491; 0.8451 0.9141 0.7443", "Ca": "0.1255 0.7564 0.9982; 0.3336 0.9911 0.0296; 0.5152 0.2620 0.0217; 0.3353 0.0003 0.4770; 0.3220 0.1537 0.7540; 0.5112 0.4128 0.7412; 0.3326 0.6726 0.2347; 0.3205 0.4920 0.4878; 0.3264 0.6725 0.7603; 0.6822 0.9872 0.9936; 0.8461 0.4138 0.2472; 0.6710 0.6808 0.2448", "O": "0.0036 0.0057 0.1750; 0.1605 0.2482 0.1872; 0.9907 0.1641 0.4312; 0.1316 0.4098 0.4188; 0.9978 0.0091 0.6818; 0.1465 0.2561 0.6801; 0.0040 0.1715 0.9320; 0.1669 0.4143 0.9383; 0.0211 0.5180 0.1713; 0.1520 0.7708 0.1970; 0.9935 0.6611 0.4346; 0.1400 0.9119 0.4402; 0.0008 0.4958 0.6844; 0.1419 0.7536 0.6817; 0.9706 0.6447 0.9144; 0.1638 0.9311 0.9184; 0.3324 0.0089 0.2415; 0.5074 0.2438 0.2241; 0.3252 0.1966 0.4473; 0.5218 0.4144 0.4460; 0.3330 0.9741 0.6794; 0.5093 0.2297 0.6772; 0.3328 0.1718 0.9580; 0.4975 0.4366 0.9406; 0.3406 0.4779 0.1959; 0.5012 0.7821 0.1679; 0.3307 0.6833 0.4439; 0.5271 0.9048 0.4383; 0.3184 0.4932 0.6889; 0.5151 0.7468 0.6850; 0.3237 0.6648 0.9722; 0.4966 0.9072 0.9192; 0.6756 0.0009 0.1982; 0.8317 0.2329 0.1768; 0.6736 0.1586 0.4458; 0.8303 0.4110 0.4495; 0.6765 0.9933 0.6881; 0.8308 0.2530 0.6885; 0.6796 0.1681 0.9238; 0.8290 0.4122 0.9408; 0.6576 0.4970 0.1782; 0.8552 0.7619 0.1691; 0.6700 0.6638 0.4466; 0.8366 0.9121 0.4292; 0.6933 0.5112 0.6894; 0.8336 0.7549 0.6784; 0.6622 0.6695 0.9348; 0.8662 0.9009 0.9242"}}, "notes_on_the_results": {"doubts": ["The wurtzite phase's softest strain has a modulus of 20 GPa in r²SCAN+rVV10, 23 GPa in r²SCAN, 23 GPa in PBEsol and 22 GPa in LDA, so the constants d that involve it are uncertain."]}, "run_times": ["one phase's search with PET-MAD, and its r²SCAN+rVV10 relaxations in our DFT code, 2 runs (96 atoms): 131 to 190 s each on 8 vCPUs (AMD EPYC, Intel Xeon).", "one phase's r²SCAN+rVV10 relaxations in our DFT code as a clamped film, with starts and steps from PET-MAD (96 atoms): 91 s on 8 vCPUs (AMD EPYC).", "r²SCAN+rVV10 relaxations and responses to fields and strains, for 1 phase, in our DFT code (96 atoms): 3,692 s on 16 vCPUs (Intel Xeon).", "the phases relaxed again in r²SCAN, in our DFT code, with steps from PET-MAD (96 atoms): 356 s on 8 vCPUs (Intel Xeon).", "r²SCAN relaxations and responses to fields and strains, for 1 phase, in our DFT code (96 atoms): 74 s on one H100.", "the phases relaxed again in PBEsol, in our DFT code, with steps from PET-MAD (96 atoms): 114 s on 8 vCPUs (Intel Xeon).", "PBEsol relaxations and responses to fields and strains, for 1 phase, in our DFT code (96 atoms): 62 s on one H100.", "the phases relaxed again in LDA, in our DFT code, with steps from PET-MAD (96 atoms): 134 s on 8 vCPUs (AMD EPYC).", "LDA relaxations and responses to fields and strains, for 1 phase, in our DFT code (96 atoms): 61 s on one H100.", "HSE06 single points in our DFT code, with a search for lower electronic states (96 atoms): 12 s on one H100."]}